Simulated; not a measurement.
{"formula": "TiVW", "space_group": "Imma", "property": "electric field gradients and quadrupole couplings", "method": {"name": "r²SCAN", "program": "dft", "known_error": "In our tests on 74 crystals, 83 quadrupole couplings of various elements lay typically 10% from the measured ones, and within 25% four times in five, though small ones can be far off."}, "notes": ["The gradients are for atoms at rest. Vzz is the tensor's principal value of largest size. A coupling is the size of eQVzz/h, for the isotope's tabulated quadrupole moment Q (Stone, IAEA, INDC(NDS)-0833, 2021).", "Spin–orbit coupling is left out, which can move the gradients at and beside W. In our tests it moved some heavy elements' by next to nothing, and Bi's in Bi₂Se₃ by over half.", "We haven't compared a gradient at W with measurement, so the known error doesn't cover it."], "caution": "Some of these results are doubtful; see the notes after them.", "values": {"sites": {"Ti": {"Vzz_1e21_V_per_m2": -0.26, "asymmetry": 0.19, "isotope": "49Ti", "quadrupole_coupling_size_MHz": 1.54, "highest_NQR_line_MHz": 0.329}, "V": {"Vzz_1e21_V_per_m2": -1.42, "asymmetry": 0.89, "Vzz_axis": "at 48° to its shortest bond (to V)", "isotope": "51V", "quadrupole_coupling_size_MHz": 1.78, "highest_NQR_line_MHz": 0.35}, "W": {"Vzz_1e21_V_per_m2": 11.7, "asymmetry": 0.43}}}, "structure": {"cell": {"a": 5.199, "b": 5.075, "c": 7.218}, "sites": [["Ti", "4e", 0, 0.25, 0.6247], ["V", "4a", 0, 0, 0], ["W", "4c", 0.25, 0.25, 0.25]], "relaxed_in": "r²SCAN", "starting_structure": "a guess, made by putting other elements into a structure that a learned potential had relaxed, and scaling its cell"}, "ground_state": {"method": "r²SCAN", "program": "dft", "energy_above_hull_meV_per_atom": 78, "magnetic_order": "none"}, "notes_on_the_results": {"notes": ["By Löwdin's projections, V's d orbitals hold 4.02 electrons, and dxy + dx²−y² − (dxz + dyz)/2 − dz² is −0.15, with z along the axis of Vzz. These counts move charge from anions to cations, so they compare only between sites with like neighbours, and to about 0.03 electron. A positive imbalance makes Vzz more positive, but uneven p orbitals, which aren't counted, often outweigh it.", "At Ti and W, a coarser mesh of k-points may change the gradient by up to a quarter, or by 0.04 × 10²¹ V/m² where it is small.", "Where the asymmetry is near 1, Vzz's sign and axis say little."]}, "run_times": {"this_property": ["r²SCAN single point with electric field gradients (6 atoms, 16×16×16 k-mesh): 10 s on 16 vCPUs (AMD EPYC).", "r²SCAN single point with electric field gradients (6 atoms, 1,944 k-points): 25 s on 4 vCPUs (Intel Xeon).", "r²SCAN single point (6 atoms, 10×10×10 k-mesh): 22 s on 4 vCPUs (Intel Xeon).", "Together these used 5.8 vCPU-minutes."]}}